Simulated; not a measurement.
{"formula": "Cr3NiB2", "space_group": "Fmm2", "property": "relaxed structure and formation energy", "method": {"name": "r²SCAN", "program": "dft", "known_error": "On magnetic metals in our tests, it missed measured formation enthalpies by 0.08 eV per atom and volumes by 2% on average. Its competing phases and elements may have used any of our builds. Put on one zero, their energies agreed within 0.13 meV per atom in nine of ten, but about one magnetic run in fifty ended in another state."}, "notes": ["A learned potential took the relaxation's first steps, and DFT finished it. No distortion of lower symmetry was looked for, except any that an order of spins or orbitals brings, so the crystal may be unstable against one.", "The hull is built from a list of measured and predicted phases of these elements, in the same method. Most of those were relaxed by a learned potential and then loosely by DFT, which in a few left the potential's cell as it was.", "In our tests the cohesive energies of 22 transition metals missed by 0.4 eV per atom on average, and a compound carries its elements' errors in proportion.", "The states at the Fermi level are averaged over about 0.1 eV.", "A label such as Cr1 counts that element's sites, in the structure's order.", "Our list of phases has no other structure of this formula, so none was compared.", "r²SCAN puts the magnetic metals Cr, Fe and Co too low in energy beside many of their compounds, so one that has been made can seem unstable, most of all where that element is among its competing phases. In our tests, the formation energies of CoSb, Co₂P, Zr₂Co, HfCo₂, FeGe, FeSi and Cr₃Si lay about 0.1 to 0.2 eV per atom above measured ones, but those of Pt's alloys with Cr or Fe (CrPt₃, FePt, FePt₃ and Fe₃Pt) lay about as far below.", "r²SCAN can give a metal moments that are too large, or that the real one lacks, and can choose the wrong order."], "values": {"formation_energy_eV_per_atom": -0.184, "energy_above_hull_meV_per_atom": 109, "cohesive_energy_eV_per_atom": 4.77, "band_gap_eV": 0.0, "states_at_fermi_level_per_eV_per_atom": 0.42, "unenhanced_sommerfeld_coefficient_mJ_per_K2_per_mol_of_atoms": 1.0, "density_g_per_cm3": 7.07, "volume_Å3_per_atom": 9.25, "magnetic_order": "antiferromagnetic", "kind_of_order_is_decided_in_this_method": true, "net_moment_μB_per_formula_unit": 0.0, "dimensions_of_bonding": 3, "is_polar": true, "nearest_neighbours_Å": {"B–B": 2.11, "Ni–B": 2.17, "Cr–B": 2.18}, "neighbours": {"Cr1": "4 B at 2.18 Å, 3 Ni (2 at 2.43 and 1 at 2.44 Å) and 8 Cr (4 at 2.69, 2 at 2.71 and 2 at 2.72 Å)", "Cr2": "4 B (2 at 2.20 and 2 at 2.21 Å), 7 Cr at 2.31 to 2.72 Å and 4 Ni (1 at 2.68, 2 at 2.70 and 1 at 2.74 Å)", "Ni": "4 B at 2.17 Å and 11 Cr at 2.43 to 2.74 Å", "B": "2 B at 2.11 Å, 2 Ni at 2.17 Å and 6 Cr (2 at 2.18, 2 at 2.20 and 2 at 2.21 Å)"}, "lowest_mixture_of_other_formulas": [{"formula": "CrB", "space_group": "I4_1/amd", "share_of_atoms": 0.567, "formation_energy_eV_per_atom": -0.424, "structure_is_from": "the Materials Project"}, {"formula": "Cr3Ni20B6", "space_group": "Fm-3m", "share_of_atoms": 0.242, "formation_energy_eV_per_atom": -0.217, "structure_is_by_analogy": true}, {"formula": "Cr", "share_of_atoms": 0.192}], "energy_above_that_mixture_meV_per_atom": 109}, "structure": {"cell": {"a": 4.214, "b": 7.199, "c": 7.317}, "sites": [["Cr", "4a", 0, 0, 0], ["Cr", "8c", 0, 0.1604, 0.3356], ["Ni", "4a", 0, 0, 0.6662], ["B", "8b", 0.25, 0.25, 0.0852]], "relaxed_in": "r²SCAN", "before_relaxation": {"source": "a calculated one from the Open Quantum Materials Database", "space_group": "Fmm2", "cell": {"a": 4.222, "b": 7.2, "c": 7.286}, "sites": [["Cr", "4a", 0, 0, 0], ["Cr", "8c", 0, 0.1569, 0.3315], ["Ni", "4a", 0, 0, 0.6668], ["B", "8b", 0.25, 0.25, 0.0824]]}}, "notes_on_the_results": {"notes": ["The formation energy is relative to antiferromagnetic bcc Cr, ferromagnetic fcc Ni and α-rhombohedral B."]}, "run_times": {"relaxation_and_ground_state": ["The learned potential PET-OMat, first guess at the structure, which DFT may not use (6 atoms): 7 s on 4 vCPUs (AMD EPYC).", "r²SCAN single point, 15 runs: from 14 s (6 atoms, 192 k-points, spin-polarised) to 1.8 min (12 atoms, 384 k-points, spin-polarised, light settings) on 4 vCPUs (Intel Xeon), summing to 13 min.", "r²SCAN single point, 5 runs (12 atoms, spin-polarised): from 11 s (360 k-points, light settings) to 25 s (384 k-points, light settings) on 16 vCPUs, summing to 96 s.", "r²SCAN relaxation, 4 runs (spin-polarised): from 15 s (6 atoms, 9×9×9 k-mesh, 6 steps) to 34 s (12 atoms, 384 k-points, 6 steps) on 16 vCPUs, summing to 84 s.", "r²SCAN single point, 2 runs (6 atoms, spin-polarised, light settings): 2.4 min (9×9×9 k-mesh) and 2.8 min (720 k-points) on 4 vCPUs (Intel Xeon).", "r²SCAN single point with band energies (12 atoms, 768 k-points, bands at 333 k-points, spin-polarised): 29 s on 16 vCPUs (AMD EPYC).", "Together these used 2.1 vCPU-hours."]}}